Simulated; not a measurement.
{"property": "the formation energy and dipole of a step, from a vicinal face", "crystal": "RuAl, in the B2 structure", "terrace": "(110)", "step": "the step along [1-11]", "vicinal_face": "(4 3 -1)", "PBEsol_sizes_ang": {"terraces' width": 8.51, "step's period": 5.16, "step's height": 2.11}, "series": ["The step along [1-11] on RuAl(110), by the terraces' width", "The step along [1-11] between (110) terraces, on the (4 3 -1) faces of B2 crystals, by the crystal"], "method": "Plane-wave PAW DFT in VASP 6.6.1, in r²SCAN+rVV10, PBEsol, RPBE and LDA, with the datasets Al and Ru (made for PBE), a cutoff of 400 eV and 0.3 eV of first-order Methfessel–Paxton smearing, from which the energies are extrapolated to none. In rVV10, b is 11.95. PBEsol relaxed the atoms, keeping their symmetry, until no force passed 0.007 eV/Å, with rough real-space projectors and 18 k-points in the whole zone. Each method's energy is a single point on that structure, stretched to the method's own bulk lattice, on 84 k-points in PBEsol and as dense a mesh in the others. Each slab's energy includes a small correction for the truncation of its Ewald sum. The runs have no spin. There is no spin–orbit, zero-point or thermal term. No reconstruction was tried, though some real faces and edges have one.", "definitions": "A vicinal face is a regular staircase of terraces and steps, each one layer high. The step's energy is the face's energy less that of its terraces, for each period or length of step, so it includes the steps' interaction at this spacing. The terraces' part is read from a straight line through the energies of relaxed flat slabs of 4 to 12 layers, whose single points have 874 k-points, at as many Ru atoms for the area projected on the terrace. That fit, and the mean that gives the terrace's work function, weight the thicker slabs more. No edge with partly filled rows or swapped atoms was tried. The dipole is the fall in the work function from the flat terrace's, times the face's area for each period of step and the vacuum's permittivity, and is positive with its positive end outward. Each slab was cut from the bulk crystal with a centre of inversion, so that its two faces are alike, and no atom is held. Lengths are in Å, and atoms are listed from the outermost in. Neighbours are those within 3.09 Å as cut. An atom's move and the mean change in its distances to them are from the slab as cut. Its d centre is the mean energy of its filled d states, relative to the Fermi level.", "known_errors": "This method missed our check against 13 measured step energies, some of which are free energies at high temperature. r²SCAN+rVV10's median error was 17% (PBEsol 11%, LDA 14%, RPBE 41%), within our mark of 20%, but only 61% of clearly different pairs came in the right order, where we asked for 80%. Its eight values on Cu, Ag, Pt and Pb were all within 20%, and two on TiN(100) within 31%. On Nb(110) it was five times the measured value, whose surface probably held oxygen. Its dipoles were 28% under the measured one on Cu(111), and 76% under on Pt(111). In PBEsol tests, steps' energies on Cu(111), Cu(100), Ru(0001), Mo(110) and Ir(111) stayed within ±1.5% in slabs 16 to 24 Å thick. Al's were up to 17% higher at 18 Å than at 24 Å with a denser k-mesh and wider smearing, and their dipoles were up to 3.5 times as large, or of the other sign. From 24 to 36 Å, four of Al's then stayed within ±3%, though their dipoles still moved by 10 to 28%. One on Ir(110) varied by ±9% from 18 to 30 Å, one on Pb(100) by ±10% from 18 to 24 Å, and one on Pb(111) by ±13% from 18 to 36 Å. On wide terraces of Cu and Ag, a k-mesh 1.7 times as dense each way moved them by 1 to 3%. Relaxing in each method moved those on Cu, Ru, Mo and TiN(100) by at most 0.5%. None of 13 steps found a lower structure when shaken in a cell twice as long.", "step_energy_meV_per_period": {"r²SCAN+rVV10": 866, "PBEsol": 826, "RPBE": 729, "LDA": 839}, "step_energy_meV_per_ang": {"r²SCAN+rVV10": 167.8, "PBEsol": 160.2, "RPBE": 139.3, "LDA": 163.5}, "agreement": "The methods agree on its sign, and their range is 17% of their mean.", "changes_in_PBEsol's_energy_per_period_in_numerical_checks": {"a slab about 13 Å thick in place of 18": "+23 meV (3%)", "a k-mesh about 1.25 times as coarse each way": "+1 meV (0%)", "the two flat slabs of the nearest thicknesses in place of the line through all": "-5 meV (1%)"}, "trial_with_spin": "In r²SCAN+rVV10, on the relaxation's k-mesh and begun with 1 μB on each transition-metal atom, the thinner slab kept up to 0.83 μB on an atom, and changed in energy by -26 meV for each period of step, with its terrace and all that lies beneath.", "vicinal_face's_surface_energy_J_per_m2": {"r²SCAN+rVV10": 2.937, "PBEsol": 2.748, "RPBE": 2.255, "LDA": 2.855}, "vicinal_face's_work_function_eV": {"r²SCAN+rVV10": 4.76, "PBEsol": 4.73, "RPBE": 4.51, "LDA": 4.92}, "step_dipole_debye_per_period": {"r²SCAN+rVV10": 0.09, "PBEsol": 0.087, "RPBE": 0.08, "LDA": 0.085}, "change_in_PBEsol's_dipole_on_the_thinner_slab": "+0.005 debye (6%)", "in_PBEsol": {"missing_neighbours_per_period_beyond_the_terraces'": 4.0, "fall_in_the_step's_energy_by_relaxation_meV_per_period": 190, "slab": {"face": "(4 3 -1)", "atoms": {"Ru": 30, "Al": 30}, "thickness_in_the_terrace's_layers": 8.6, "cell_ang": [[5.157, 0.0, 0.0], [1.719, 8.766, 0.0], [0.0, 0.0, 28.9]], "upper_face's_atoms_that_lack_neighbours": ["Al at 3.62 7.87 22.83; 8 neighbours; moved by +0.18 -0.05 -0.08; bonds -1.3%", "Ru at 6.17 7.85 22.73; 8 neighbours; moved by +0.16 -0.08 -0.19; bonds -2.7%; d centre -1.86 eV", "Ru at 2.54 5.60 22.29; 10 neighbours; moved by -0.04 +0.04 -0.04; bonds -0.7%; d centre -1.93 eV", "Al at 5.11 5.53 22.28; 10 neighbours; moved by -0.05 -0.04 -0.05; bonds -0.7%", "Al at 1.73 3.20 21.76; 10 neighbours; moved by +0.01 +0.00 +0.01; bonds +0.0%", "Ru at 4.31 3.20 21.72; 10 neighbours; moved by +0.01 +0.00 -0.03; bonds -0.6%; d centre -1.85 eV", "Ru at 0.74 0.83 21.31; 12 neighbours; moved by -0.12 -0.01 +0.14; bonds +0.6%; d centre -2.14 eV", "Al at 3.34 0.87 21.19; 12 neighbours; moved by -0.10 +0.03 +0.02; bonds -0.1%"]}}, "terrace's_surface_energy_J_per_m2": {"r²SCAN+rVV10": 2.71, "PBEsol": 2.529, "RPBE": 2.064, "LDA": 2.632}, "terrace's_work_function_eV": {"r²SCAN+rVV10": 4.83, "PBEsol": 4.8, "RPBE": 4.58, "LDA": 4.99}, "bulk_lattices_ang": {"r²SCAN+rVV10": {"a": 2.981}, "PBEsol": {"a": 2.978}, "RPBE": {"a": 3.02}, "LDA": {"a": 2.961}}, "doubts": ["Some of these results are doubtful; see the notes after them."], "notes_on_the_results": {"doubts": ["In r²SCAN+rVV10, spin lowers the thinner slab by 26 meV for each period of step, so that method's values, which are without spin, aren't of its lowest state. The other methods weren't tried with spin."]}, "run_times": ["r²SCAN+rVV10 fit of a bulk lattice, in VASP (2 atoms): 163 s on 16 vCPUs (AMD EPYC).", "PBEsol fit of a bulk lattice, in VASP (2 atoms): 38 s on 16 vCPUs (AMD EPYC).", "RPBE fit of a bulk lattice, in VASP (2 atoms): 39 s on 16 vCPUs (Intel Xeon).", "LDA fit of a bulk lattice, in VASP (2 atoms): 45 s on 16 vCPUs (AMD EPYC).", "PBEsol relaxation of a slab, in VASP, 2 runs (44 to 60 atoms): 608 to 989 s each on 32 vCPUs (AMD EPYC).", "r²SCAN+rVV10 single point of a slab, in VASP, 3 runs (44 to 60 atoms): 191 to 3,155 s each on 32 vCPUs (AMD EPYC).", "PBEsol relaxation of a slab, in VASP, 9 runs (8 to 24 atoms): 111 to 1,452 s each on 16 vCPUs (AMD EPYC, Intel Xeon).", "r²SCAN+rVV10 single point of a slab, in VASP, 13 runs (8 to 24 atoms): 397 to 4,839 s each on 16 vCPUs (AMD EPYC, Intel Xeon).", "PBEsol single point of a slab, in VASP, 3 runs (44 to 60 atoms): 755 to 1,605 s each on 32 vCPUs (AMD EPYC).", "PBEsol single point of a slab, in VASP, 9 runs (8 to 24 atoms): 144 to 1,355 s each on 16 vCPUs (AMD EPYC, Intel Xeon).", "RPBE single point of a slab, in VASP (60 atoms): 1,589 s on 32 vCPUs (AMD EPYC).", "RPBE single point of a slab, in VASP, 9 runs (8 to 24 atoms): 93 to 2,835 s each on 16 vCPUs (AMD EPYC, Intel Xeon).", "LDA single point of a slab, in VASP (60 atoms): 1,223 s on 32 vCPUs (Intel Xeon).", "LDA single point of a slab, in VASP, 9 runs (8 to 24 atoms): 147 to 1,608 s each on 16 vCPUs (AMD EPYC, Intel Xeon)."]}